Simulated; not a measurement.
{"formula": "MgPt4", "space_group": "I4/m", "property": "optical response and colour of a metal", "method": {"name": "r²SCAN", "program": "dft", "known_error": "In our tests on 21 metals, its reflectance near 633 nm missed the measured one by 4 percentage points in the median, but by 19 to 28 in copper, TiN and AuAl₂, and in an earlier test by 38 in VN."}, "notes": ["The spectrum is that of independent particles, without local fields or spin–orbit coupling. The free electrons' damping isn't calculated, but taken as 0.1 eV. The transitions between bands are smeared by 0.1 eV, and their lifetimes, which would smooth peaks and dips, are left out.", "A reflectance is a flat surface's at normal incidence, and the colour is that of its mirror reflection in daylight. They and ε are means over polarisations. The film is free-standing and has that mean ε, and the sunlight is AM1.5G. The sphere is far smaller than the wavelength, and a value for a range is a mean over photon energy.", "These are the figures of the magnetic order that is given, and can change much with that order. The plasma energy and colour can be far off if the moments are false.", "The lowest plasmon is taken as the first energy at which ε₁ rises through zero with an ε₂ under 2, or under 5 if that zero is sharp."], "caution": "The crystal's structure or ground state is in some doubt; see the notes after the results.", "structure": {"cell": {"a": 6.226, "c": 3.958}, "sites": [["Mg", "2a", 0, 0, 0], ["Pt", "8h", 0.1982, 0.3959, 0]], "relaxed_in": "r²SCAN", "starting_structure": "a calculated one from the Alexandria database"}, "values": {"unscreened_plasma_energy_of_free_electrons_eV": 3.36, "least_unscreened_plasma_energy_over_polarisations_eV": 3.28, "polarisation_of_plasmon_and_onset": "none, as they are those of the mean ε", "lowest_plasmon_eV": null, "interband_onset_eV": null, "reflectance_percent": {"450 nm": 65, "550 nm": 65, "633 nm": 65, "650 nm": 65}, "permittivity_at_633_nm": {"ε1": -5.5, "ε2": 35}, "interband_ε2": {"0.5 eV": 76, "0.75 eV": 57, "1 eV": 42, "1.25 eV": 42, "1.5 eV": 43, "2 eV": 34, "3 eV": 14, "5 eV": 5.2}, "plasmonic_quality_−ε1/ε2_at_633_nm": 0.16, "colour_CIELAB": {"L*": 85, "a*": 0, "b*": 0, "C*": 0}, "sunlight_absorbed_by_an_opaque_piece_percent": 35, "daylight_through_a_10_nm_film_percent": 13, "width_of_hyperbolic_range_eV": 0.0, "absorption_of_a_small_sphere_in_water_um2_per_um3": {"400 to 700 nm": 11, "700 to 1350 nm": 3.3}, "mean_interband_ε2_from_800_to_2500_nm": 49}, "ground_state": {"method": "r²SCAN", "program": "dft", "energy_above_hull_meV_per_atom": 84, "magnetic_order": "ferromagnetic", "kind_of_order_is_decided_in_this_method": false}, "notes_on_the_results": {"notes": ["The free electrons' plasma energy is 3.36 eV (3.4 across c and 3.3 along c). The mean ε₁ first rises through zero at 0.91 eV, but with an ε₂ of 47 that is too damped to count as a plasmon. The mean ε has no plasmon up to 24 eV.", "Up to 8 eV, the mean ε₂ of the transitions between bands has a local peak of 5.6 at 6.5 eV. It is already over 1 at 0.3 eV, the lowest energy that is looked at, so no onset is given.", "At 633 nm, depending on the polarisation, it reflects 64% across c and 67% along c, a contrast of 4 points by the unrounded values.", "The absorption of a small sphere of it in water has no strong, clear peak between 0.5 and 5 eV, but rises to 92 μm² per μm³ by 5 eV. The sphere's plasmon needs ε₁ near −3.5 and a small ε₂.", "From 6.73 eV to 7.57 eV, ε₁ is negative for one polarisation and positive for another, and that is the widest of several such stretches. But to count as hyperbolic it has to be larger in size than ε₂ in both, and no such range is 0.05 eV wide. Within that stretch it comes nearest at 7.14 eV, where ε is 0.07 + 4.8i across c and −0.08 + 5.0i along c.", "The remaining notes are on the crystal's structure and ground state.", "The magnetic order is undecided, since the lowest states are too close to rank with confidence. DFT often gives a metal weak moments that the real one lacks, so this one's may not be real.", "The moments vanish in a run with spin–orbit coupling, so the magnetic order that is given may exist only without it."]}, "run_times": {"this_property": ["r²SCAN single point with independent-particle optics (5 atoms, 1,215 k-points, 86 bands, k·p interpolation between the k-points, spin-polarised): 1.8 min on 4 vCPUs (AMD EPYC)."]}}